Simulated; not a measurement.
{"formula": "BaCaAu2", "space_group": "P6_3/mmc", "property": "orbital make-up of the electronic states", "method": {"name": "r²SCAN, with Löwdin's projections of the states", "program": "our DFT code", "known_error": "In our tests on 61 crystals, our DFT code and VASP agreed within 0.05 eV on a centre and 1 point on a share nine times in ten, but another choice of orbitals often changes a share by 10 to 60% of itself, and typically moves a centre by 0.1 eV, or by 0.3 for an early metal's d and 0.7 for a metal's p."}, "notes": ["Our DFT code projects the states on free atoms' orbitals, made orthogonal by Löwdin's method, and our own script averages over energy, so counts and shares are approximate.", "A shell's centre is the mean energy of the middle 80% of its filled states, over all its element's atoms, and its marks are the means around their 10% and 90% points. Its count includes its share of the bonds, so a formally empty shell has one too.", "Energies are from the Fermi level, and states are counted down to −12 eV, or −17 for Ba 5p. A shell may have gaps between its marks, so its centre is a mean and needn't be a level. Weight in a distant band can pull a mark far out, and the centre too.", "Densities of states are of both spins, and are converged to about 5%, except beside narrow peaks and in dips. Those at the Fermi level are averaged over about 0.1 eV, so beside a steep edge they take in its tail.", "The empty d shells of Ba and Ca are projected on for the shares, and not for the counts.", "The d shells of Ba and Ca are wide enough to take in part of the neighbours' states, so their weight at the Fermi level can be too high.", "These states are calculated without spin–orbit coupling, which would split Au 5d and Ba 5p."], "caution": "Some of these results are doubtful; see the notes after them.", "values": {"filled_shells": {"Ba 5p": {"electrons_per_atom": 6.0, "centre_eV": -14.14, "lower_mark_eV": -14.2, "upper_mark_eV": -14.1}, "Au 5d": {"electrons_per_atom": 9.8, "centre_eV": -4.62, "lower_mark_eV": -5.3, "upper_mark_eV": -3.9}}, "states_at_the_fermi_level_per_eV_per_atom": 0.4, "mean_states_per_eV_per_atom_in_ranges_from_the_fermi_level": {"−1.5 to 0 eV": 0.34, "−0.3 to 0 eV": 0.54, "0 to 0.3 eV": 0.42, "0 to 1.5 eV": 0.83}, "shares_at_the_fermi_level_percent": {"Ba 5d": 35, "Ca 3d": 21, "Au 5d": 3, "the rest": 40}, "states_at_the_fermi_level_per_eV_per_atom_of_its_element": {"Ba 5d": 0.56, "Ca 3d": 0.34, "Au 5d": 0.024}}, "structure": {"cell": {"a": 5.04, "c": 10.969}, "sites": [["Ba", "2c", "1/3", "2/3", 0.25], ["Ca", "2a", 0, 0, 0], ["Au", "4f", "1/3", "2/3", 0.5643]], "relaxed_in": "r²SCAN", "starting_structure": "a calculated one from the Alexandria database"}, "ground_state": {"method": "r²SCAN", "program": "our DFT code", "energy_above_hull_meV_per_atom": 77, "magnetic_order": "none"}, "notes_on_the_results": {"notes": ["Within 1.5 eV of the Fermi level the density of states, per eV and atom and averaged over about 0.1 eV, is highest (1.38) at +1.35 eV. Within 1.5 eV of the Fermi level it is lowest (0.032) at −1.45 eV.", "The rest of the states lies in shells that aren't named, such as most elements' outer s, or in no orbital, as between the atoms. At the Fermi level it is so large that the named shells are a poor description. Most metals' empty p shells aren't projected on, so their neighbours' counts and shares take in part of that weight."]}, "run_times": {"this_property": ["Our DFT code, r²SCAN single point with density of states, 2 runs (8 atoms, 256 k-points, 1,350-point k-mesh for the density of states): 78 to 93 s each on 4 vCPUs (Intel Xeon).", "Of these, the runs added for the analysis of the shells (methods run: r²SCAN) used 6.2 vCPU-minutes.", "Of these, the runs added for the analysis of the Fermi level (methods run: r²SCAN) used 5.2 vCPU-minutes.", "A calculation may also rest on runs that weren't added for it."]}}